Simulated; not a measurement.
{"film": "amorphous InGaZnO₄ of low density (5.24 g/cm³)", "defect": "one added H", "method": "Plane-wave PAW DFT in VASP 6.6.1, with the potentials In_d, Ga_d_GW, Zn, O and H, at 450 eV, in a periodic amorphous cell of about 72 metal atoms, made self-consistent at the one k-point (¼, ¼, ¼). Each run begins with a rough one in PBEsol, which in a charged cell gives a BRMIX warning, as it starts from neutral atoms. Every run is a single point at a structure that r²SCAN relaxed in our DFT code, in a cell that a learned potential had quenched. A defect's structure is a minimum from a search about one site. It needn't be the lowest there, nor its charge the stable one. The cell has one defect for about 100 O, and a uniform background cancels any charge. Its O are matched to the perfect film's by the least movement, which also names any vacant site, and a distance from the defect is from the nearest of that site and its H. r²SCAN and LAK are meta-GGAs, and HSE06 is a screened hybrid. A quadrupole coupling, as NMR sees it, is C_Q = eQV_zz/h, where V_zz is the largest principal value in size of the electric field gradient at the nucleus, with the atoms at rest and no spin. η is that tensor's asymmetry, from 0 to 1, and near 1 the sign of C_Q means little. Q is 2.85783 for ²H, −25.58 for ¹⁷O, 772 for ¹¹⁵In, 107 for ⁷¹Ga and 122 for ⁶⁷Zn, in mb (Pyykkö, Mol. Phys. 116, 1328, 2018), the last good to 8%. The cores are frozen, so their polarisation is left out. The atoms described are any H, any hydroxyl's O, the nearest metal to any H on metal and, where electrons are trapped, the nearby metal or pair of metals whose spheres gain most s electrons in r²SCAN. Beside an H, those must also match the metals that hold the electrons in our DFT code. If that leaves no O or no metal, the most changed one is added, which is that within 4 Å whose 1s level the defect moves most, up or down. In, Ga and Zn count as bonded to O within 2.65, 2.35 and 2.5 Å, and to H within 2.45, 2.2 and 2.25, and H to O within 1.3.", "film's_making": "The film is modelled by 8 cubic, periodic and stoichiometric cells of 168 atoms, with no surface and no hydrogen of their own. A learned potential cooled each from a melt, at 10 K/ps from 1,900 to 700 K, in a swollen box that it then released, which left it less dense, with wider voids. r²SCAN relaxed the cells to zero pressure, though a cube keeps a shear stress of about 1 GPa, and aged them: it put a vacancy (neutral, and +2) or a proton at each O, or a hydride beside each metal atom, relaxed, undid that and relaxed again, and kept any form that was over 0.04 eV lower with no O–O or metal–metal bond. A wider search can still find lower ones. A sputtered or ALD film isn't made so, and its structure may differ.", "known_errors": "Against PySCF's r²SCAN with all electrons in 11 small molecules, the gradients at In, Ga and Zn were on average 10 to 12% too small with the usual potentials, and 2 to 4% with semicore ones, which free the next s and p shells. With either they were about 4% too small at O, and 3% too large at H. In four cells of amorphous InGaZnO₄, semicore potentials raised In's by 10%, Ga's by 9% and Zn's by 4%. No value here is corrected for that. In five defects' cells with the usual potentials, a cutoff of 600 eV or four k-points moved an element's in r²SCAN by under 1% on average. No larger cell was tried, and no second code has repeated a film.", "lab_check": "Against seven measured couplings of Zn, Ga and O in crystalline oxides and hydroxides, r²SCAN's median miss was 20%, which misses our bar of 15%, LAK's 20% and HSE06's 18%. r²SCAN's were 20 to 26% too small at three Ga, 43% at the one Zn, and up to 17% too large at three O. With semicore potentials, which we tried afterwards, its median miss was 18%. We found none at In or H, or in a film.", "series": "Quadrupole couplings: added H atoms in amorphous InGaZnO₄ of low density (5.24 g/cm³)", "cell": {"name": "cell 8, site 117", "atoms_with_no_defect": "In24 Ga24 Zn24 O96", "side_Å": 13.34, "film's_density_g/cm³": 5.24}, "charge": "−1", "hydrogen_is": "H on metal", "atoms_within_4_Å_of_the_defect_or_described_below,_by_their_numbers_in_this_cell,_xyz_in_Å": "H 168: 0.00 0.00 0.00; In 9: -1.25 -0.45 -1.29; In 4: 1.59 -0.56 1.28; O 82: 2.20 -1.21 -0.72; O 117: 0.44 0.65 2.52; O 104: 0.14 0.01 -2.80; O 102: -2.85 -0.32 0.07; Ga 44: 1.89 -0.39 -2.37; O 119: -0.98 -2.49 -1.67; O 165: 2.86 1.34 0.67; Zn 59: 0.10 2.45 2.19; O 77: -1.56 -1.86 2.35; Zn 62: -0.98 -0.23 3.30; O 89: 1.23 -2.54 2.10; Ga 36: -3.13 -1.56 1.43; O 142: -2.52 2.22 1.80; O 101: -2.89 0.20 -2.52; Zn 54: -3.53 1.66 0.28; O 124: 1.30 3.55 1.06; Ga 27: 3.22 2.10 -0.96", "about_this_form": ["This form came from a search for H on metal, which usually isn't the lowest at this charge: in r²SCAN a hydroxyl beside a metal–metal bond is often lower."], "nuclei": [{"nucleus": "²H of atom 168", "is": "an H on metal", "neighbours_(and_how_many_O_each_metal_has)": "In at 1.85 Å (4 O), In at 2.12 Å (5 O); nearest O at 2.62 and 2.64 Å", "C_Q_MHz": {"r²SCAN": 0.056, "LAK": 0.059, "HSE06": 0.058}, "η": {"r²SCAN": 0.06, "LAK": 0.04, "HSE06": 0.07}}, {"nucleus": "¹⁷O of atom 101", "is": "the most changed O within 4 Å", "neighbours_(and_how_many_O_each_metal_has)": "Ga at 1.82 Å (4 O), Zn at 2.09 Å (5 O), In at 2.15 Å (4 O)", "from_the_defect_Å": 3.84, "in_the_perfect_film": "Ga at 1.85 Å (4 O), Zn at 2.01 Å (4 O), In at 2.08 Å (4 O)", "moved_from_there_Å": 0.32, "in_the_perfect_film_in_r²SCAN": {"C_Q_MHz": 4.75, "η": 0.45}, "C_Q_MHz": {"r²SCAN": 3.89, "LAK": 3.69, "HSE06": 4.0}, "η": {"r²SCAN": 0.74, "LAK": 0.75, "HSE06": 0.77}}, {"nucleus": "¹¹⁵In of atom 9", "is": "the nearest metal to an H on metal", "neighbours": "O at 2.10, 2.10, 2.11 and 2.15 Å; H at 1.85 Å; nearest metal Zn at 3.25 Å", "from_the_defect_Å": 1.85, "in_the_perfect_film": "O at 2.03, 2.04, 2.06 and 2.08 Å; nearest metal Zn at 3.27 Å", "moved_from_there_Å": 0.47, "in_the_perfect_film_in_r²SCAN": {"C_Q_MHz": 260, "η": 0.73}, "C_Q_MHz": {"r²SCAN": 199, "LAK": 197, "HSE06": 209}, "η": {"r²SCAN": 0.27, "LAK": 0.26, "HSE06": 0.28}}], "other_atoms_within_4_Å": {"columns": "the atom (and its neighbours), its distance from the defect in Å, C_Q in MHz in the perfect film in r²SCAN, the same here in r²SCAN, LAK and HSE06, and η here in r²SCAN", "rows": ["In 4 (5 O and 1 H, was 5 O) 2.12 -77 -119 -119 -128 0.88", "O 82 (InGa2) 2.62 6.37 6.05 5.58 6.29 0.39", "O 117 (InZn2) 2.64 5.27 5.01 4.59 5.17 0.27", "O 104 (In2Ga) 2.80 5.70 5.28 4.83 5.55 0.64", "O 102 (InGaZn2, was InGaZn) 2.87 5.07 2.54 -2.38 2.71 0.97", "Ga 44 (4 O) 3.06 -8.3 -11.7 -11.6 -12.1 0.96", "O 119 (In2Zn) 3.15 5.74 5.93 5.43 6.23 0.61", "O 165 (InGa2) 3.23 5.36 5.38 5.11 5.55 0.80", "Zn 59 (3 O, was 4 O) 3.29 35.2 46.4 47.2 47.2 0.64", "O 77 (InGaZn) 3.38 5.25 5.37 4.99 5.59 0.12", "Zn 62 (3 O) 3.45 53.1 53.4 54.2 54.2 0.53", "O 89 (In3) 3.52 4.74 4.77 4.22 5.12 0.71", "Ga 36 (4 O) 3.78 -13.7 -14.2 -14.1 -14.7 0.31", "O 142 (InZn2, was InZn3) 3.81 1.69 2.55 2.37 2.66 0.44", "Zn 54 (4 O) 3.91 15.9 22.6 23.2 23.1 0.56", "O 124 (In2Zn) 3.93 6.03 6.19 5.91 6.38 0.31", "Ga 27 (4 O) 3.96 14.5 -13.2 -13.2 -13.8 0.69"]}, "run_times": ["r²SCAN ground state, with core levels and field gradients, in VASP, 2 runs (168 to 169 atoms): 573 to 588 s each on 16 vCPUs (AMD EPYC, Intel Xeon).", "LAK ground state, with core levels and field gradients, in VASP (169 atoms): 939 s on 16 vCPUs (AMD EPYC).", "HSE06 ground state, with core levels and field gradients, in VASP (169 atoms): 3,584 s on 16 vCPUs (Intel Xeon)."]}